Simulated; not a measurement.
{"formula": "Sr4HfTi3O12", "space_group": "Cmmm", "property": "relaxed structure and formation energy", "method": {"name": "r²SCAN", "program": "dft", "known_error": "On oxides and halides in our tests, it missed measured formation enthalpies by 0.07 eV per atom and volumes by 1% on average. Its competing phases and elements may have used any of our builds. Put on one zero, their energies agreed within 0.13 meV per atom in nine of ten, but about one magnetic run in fifty ended in another state."}, "notes": ["A learned potential took the relaxation's first steps, and DFT finished it. No distortion of lower symmetry was looked for, except any that an order of spins or orbitals brings, so the crystal may be unstable against one.", "The values with spin–orbit coupling rest on a further run, with no atom moved. All the others leave it out.", "The hull is built from a list of measured and predicted phases of these elements, in the same method. Most of those were relaxed by a learned potential and then loosely by DFT, which in a few left the potential's cell as it was.", "In our tests the cohesive energies of 22 transition metals missed by 0.4 eV per atom on average, and a compound carries its elements' errors in proportion.", "A label such as Ti1 counts that element's sites, in the structure's order.", "The formation energy is relative to fcc Sr (ferromagnetic in r²SCAN, unlike the real metal; the moments lower that metal by about 8 meV per Sr atom), hcp Hf, ω-Ti (lower in r²SCAN than its usual form) and O₂ molecules.", "Our list of phases has no other structure of this formula, so none was compared.", "The relaxed crystal is itself among the listed phases, one from the Materials Project.", "The gap in r²SCAN is typically 20 to 30% too narrow, by our tests."], "caution": "Some of these results are doubtful; see the notes after them.", "values": {"formation_energy_eV_per_atom": -3.481, "energy_above_hull_meV_per_atom": 22, "cohesive_energy_eV_per_atom": 6.57, "band_gap_eV": 2.3, "density_g_per_cm3": 5.76, "volume_Å3_per_atom": 12.46, "magnetic_order": "none", "formation_energy_with_spin_orbit_eV_per_atom": -3.481, "band_gap_with_spin_orbit_eV": 2.29, "dimensions_of_bonding": 3, "is_polar": false, "nearest_neighbours_Å": {"Ti–O": 1.9, "Hf–O": 1.99, "Sr–O": 2.68}, "neighbours": {"Sr": "12 O at 2.68 to 2.88 Å [SrO₁₂ cuboctahedron]", "Hf": "6 O (2 at 1.99, 2 at 2.05 and 2 at 2.06 Å) [HfO₆ octahedron]", "Ti1 and Ti2": "6 O at 1.90 to 1.99 Å [TiO₆ octahedron]", "O1, O3, O5 and O6": "2 Ti at 1.97 to 1.99 Å (178 to 180° apart) and 4 Sr at 2.68 to 2.85 Å", "O2": "2 Hf at 1.99 Å (180° apart) and 4 Sr at 2.88 Å", "O4 and O7": "1 Ti at 1.90 to 1.91 Å, 1 Hf at 2.05 to 2.06 Å (Ti–O–Hf 180°) and 4 Sr at 2.84 to 2.85 Å"}, "shortest_distances_of_other_pairs_Å": {"Sr–Ti": 3.36, "Sr–Hf": 3.5, "Sr–Sr": 3.83, "Ti–Ti": 3.94, "Hf–Ti": 3.96, "Hf–Hf": 3.98}, "lowest_mixture_of_other_formulas": [{"formula": "SrTiO3", "space_group": "I4/mcm", "share_of_atoms": 0.75, "formation_energy_eV_per_atom": -3.454, "structure_is_from": "the Materials Project"}, {"formula": "SrHfO3", "space_group": "Pnma", "share_of_atoms": 0.25, "formation_energy_eV_per_atom": -3.652, "structure_is_from": "the Materials Project"}], "energy_above_that_mixture_meV_per_atom": 22}, "structure": {"cell": {"a": 7.921, "b": 15.817, "c": 3.978}, "sites": [["Sr", "8p", 0.2419, 0.1278, 0], ["Hf", "2c", 0.5, 0, 0.5], ["Ti", "2d", 0, 0, 0.5], ["Ti", "4j", 0, 0.2493, 0.5], ["O", "2a", 0, 0, 0], ["O", "2b", 0.5, 0, 0], ["O", "4f", 0.25, 0.25, 0.5], ["O", "4h", 0.2417, 0, 0.5], ["O", "4i", 0, 0.2466, 0], ["O", "4j", 0, 0.1249, 0.5], ["O", "4j", 0, 0.3696, 0.5]], "relaxed_in": "r²SCAN", "before_relaxation": {"source": "a calculated one from the Materials Project", "space_group": "Cmmm", "cell": {"a": 7.988, "b": 15.961, "c": 4.008}, "sites": [["Sr", "8p", 0.2425, 0.1283, 0], ["Hf", "2c", 0.5, 0, 0.5], ["Ti", "2d", 0, 0, 0.5], ["Ti", "4j", 0, 0.2494, 0.5], ["O", "2a", 0, 0, 0], ["O", "2b", 0.5, 0, 0], ["O", "4f", 0.25, 0.25, 0.5], ["O", "4h", 0.2419, 0, 0.5], ["O", "4i", 0, 0.2473, 0], ["O", "4j", 0, 0.125, 0.5], ["O", "4j", 0, 0.37, 0.5]]}}, "notes_on_the_results": {"notes": ["Through its 12 O, Sr shares faces with 6 Sr, 2 Hf and 6 Ti, and corners with 12 Sr. Through its 6 O, Hf shares faces with 8 Sr, and corners with 2 Hf (Hf–O–Hf 180°) and 4 Ti. Through its 6 O, Ti1 shares faces with 8 Sr, and corners with 2 Hf and 4 Ti (Ti–O–Ti 180°). Through its 6 O, Ti2 shares faces with 8 Sr, and corners with 1 Hf and 5 Ti (Ti–O–Ti 178 to 180°).", "No moments survive from a start with parallel spins.", "Whether the band gap is direct is left open, since the calculated cell is nearly 4 copies of a smaller one, whose bands it folds together."]}, "run_times": {"relaxation_and_ground_state": ["r²SCAN single point, 3 runs (20 atoms): from 9 s (24 k-points) to 27 s (168 k-points) on 4 vCPUs (AMD EPYC), summing to 54 s.", "r²SCAN relaxation (20 atoms, 32 k-points, 5 steps): 17 s on 4 vCPUs (AMD EPYC).", "r²SCAN single point with band energies (20 atoms, 32 k-points, bands at 64 k-points): 9 s on 16 vCPUs (AMD EPYC).", "r²SCAN single point with band energies (20 atoms, 32 k-points, bands at 19 k-points): 16 s on 4 vCPUs (AMD EPYC).", "r²SCAN+SOC single point with band energies (20 atoms, 24 k-points, bands at 11 k-points): 18 s on 16 vCPUs (AMD EPYC).", "Together these used 13 vCPU-minutes."]}}